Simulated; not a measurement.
{"formula": "CaPd2Pt3", "space_group": "P6/mmm", "property": "relaxed structure and formation energy", "method": {"name": "r²SCAN", "program": "our DFT code", "known_error": "On alloys and other crystals with few anions or none in our tests, it missed measured formation enthalpies by 0.05 eV per atom and volumes by 1.5% on average. Its competing phases and elements may have used one too. Put on one zero, their energies agreed within 0.13 meV per atom in nine of ten, but about one magnetic run in fifty ended in another state."}, "notes": ["A learned potential took the relaxation's first steps, and DFT finished it. No distortion of lower symmetry was looked for, except any that an order of spins or orbitals brings, so the crystal may be unstable against one.", "The values with spin–orbit coupling rest on a further run, with no atom moved. All the others leave it out. In our tests on six compounds, our DFT code and VASP differed by 0.01 eV per atom on average in the coupling's effect on the formation energy.", "The hull is built from a list of measured and predicted phases of these elements, in the same method. Most of those were relaxed by a learned potential and then loosely by DFT, which in a few left the potential's cell as it was.", "In our tests the cohesive energies of 22 transition metals missed by 0.4 eV per atom on average, and a compound carries its elements' errors in proportion.", "The states at the Fermi level are averaged over about 0.1 eV.", "The formation energy is relative to fcc Ca, fcc Pd (ferromagnetic in r²SCAN, unlike the real metal; the moments lower that metal by about 10 meV per Pd atom) and fcc Pt.", "Our list of phases has no other structure of this formula, so none was compared."], "values": {"formation_energy_eV_per_atom": -0.547, "energy_above_hull_meV_per_atom": 11, "cohesive_energy_eV_per_atom": 5.1, "band_gap_eV": 0.0, "states_at_fermi_level_per_eV_per_atom": 0.58, "unenhanced_sommerfeld_coefficient_mJ_per_K2_per_mol_of_atoms": 1.36, "density_g_per_cm3": 12.89, "volume_Å3_per_atom": 18.0, "magnetic_order": "none", "formation_energy_with_spin_orbit_eV_per_atom": -0.535, "band_gap_with_spin_orbit_eV": 0.0, "states_at_fermi_level_with_spin_orbit_per_eV_per_atom": 0.59, "dimensions_of_bonding": 3, "is_polar": false, "nearest_neighbours_Å": {"Pt–Pt": 2.66, "Pd–Pt": 2.69, "Ca–Pd": 3.07}, "neighbours": {"Ca": "6 Pd at 3.07 Å and 12 Pt at 3.45 Å", "Pd": "6 Pt at 2.69 Å, 3 Ca at 3.07 Å and 3 Pd at 3.07 Å", "Pt": "4 Pt at 2.66 Å, 4 Pd at 2.69 Å and 4 Ca at 3.45 Å [distorted icosahedron]"}, "lowest_mixture_of_other_formulas": [{"formula": "Ca3Pd2Pt7", "space_group": "R-3m", "share_of_atoms": 0.552, "formation_energy_eV_per_atom": -0.821, "structure_is_from": "OQMD"}, {"formula": "Pd7Pt", "space_group": "Fm-3m", "share_of_atoms": 0.276, "formation_energy_eV_per_atom": -0.015, "structure_is_from": "Alexandria"}, {"formula": "CaPt5", "space_group": "P6/mmm", "share_of_atoms": 0.172, "formation_energy_eV_per_atom": -0.589, "structure_is_from": "the Materials Project"}], "energy_above_that_mixture_meV_per_atom": 11}, "structure": {"cell": {"a": 5.313, "c": 4.416}, "sites": [["Ca", "1a", 0, 0, 0], ["Pd", "2c", "1/3", "2/3", 0], ["Pt", "3g", 0.5, 0, 0.5]], "relaxed_in": "r²SCAN", "before_relaxation": {"source": "a calculated one from the Alexandria database", "space_group": "P6/mmm", "cell": {"a": 5.363, "c": 4.455}, "sites": [["Ca", "1a", 0, 0, 0], ["Pd", "2c", "1/3", "2/3", 0], ["Pt", "3g", 0.5, 0, 0.5]]}}, "notes_on_the_results": {"notes": ["The relaxed crystal is itself among the listed phases, one from Alexandria.", "No lower state came from starting with parallel or opposed spins."]}, "run_times": {"relaxation_and_ground_state": ["The learned potential PET-MAD, first guess at the structure, which DFT may not use (6 atoms): 17 s on 4 vCPUs (AMD EPYC).", "Our DFT code, r²SCAN single point, 12 runs: from 7 s (6 atoms, 392 k-points, light settings) to 36 s (12 atoms, 192 k-points, spin-polarised, light settings) on 4 vCPUs (AMD EPYC), summing to 3.2 min.", "Our DFT code, r²SCAN relaxation (6 atoms, 441 k-points, 5 steps): 13 s on 4 vCPUs (AMD EPYC).", "Our DFT code, r²SCAN relaxation (6 atoms, 1,100 k-points, 4 steps): 9 s on 16 vCPUs (AMD EPYC).", "Our DFT code, r²SCAN single point with band energies (6 atoms, 576 k-points, bands at 182 k-points): 15 s on 4 vCPUs (AMD EPYC).", "Our DFT code, r²SCAN single point with density of states (6 atoms, 252 k-points, 2,016-point k-mesh for the density of states): 9 s on 4 vCPUs (AMD EPYC).", "Our DFT code, r²SCAN+SOC single point with density of states (6 atoms, 252 k-points, 2,016-point k-mesh for the density of states): 22 s on 16 vCPUs (AMD EPYC).", "Together these used 25 vCPU-minutes."]}}